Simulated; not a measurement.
{"formula": "TlBaAsS4", "space_group": "P2_1/m", "property": "spin–orbit splittings at the band edges", "method": {"name": "r²SCAN with spin–orbit coupling", "program": "dft", "known_error": "In our tests on 11 semiconductors with no atom heavier than tellurium, r²SCAN's split-off energies were typically 5% under the measured ones (in Carrier and Wei, arXiv:cond-mat/0403409), while its gaps are usually too narrow, and its spin splittings have had only one test against measurement (Sakano et al., arXiv:1205.3005)."}, "notes": ["The bands, and so the gap, were made self-consistent with spin–orbit coupling, with no atom moved.", "The crystal has an inversion, which with time reversal keeps every level twofold, so no band's spins are split.", "Coordinates of k are in the reciprocal axes of the conventional cell.", "The remaining notes are on the crystal's structure and ground state.", "The gap in r²SCAN+rVV10 is typically 20 to 30% too narrow, by our tests."], "structure": {"cell": {"a": 6.754, "b": 6.775, "c": 8.832, "beta": 107.85}, "sites": [["Tl", "2e", 0.2071, 0.25, 0.4212], ["Ba", "2e", 0.2776, 0.25, 0.9601], ["As", "2e", 0.6887, 0.25, 0.7764], ["S", "2e", 0.8371, 0.25, 0.0358], ["S", "2e", 0.9062, 0.25, 0.6434], ["S", "4f", 0.5159, 0.0042, 0.2766]], "relaxed_in": "r²SCAN+rVV10", "starting_structure": "a calculated one from the Alexandria database"}, "values": {"r²SCAN_gap_without_the_coupling_eV": 1.91, "r²SCAN_gap_with_the_coupling_eV": 1.87, "valence_top_at": "near k = (0.42, 0, −0.67)", "conduction_bottom_at": "zone-boundary point k = (0.5, 0, −0.5)", "valence_spin_splitting_meV": 0, "valence_spin_splitting_coefficient_α_eV_Å": 0, "conduction_spin_splitting_meV": 0, "conduction_spin_splitting_coefficient_α_eV_Å": 0}, "ground_state": {"method": "r²SCAN+rVV10", "program": "dft", "energy_above_hull_meV_per_atom": 3, "magnetic_order": "none"}, "notes_on_the_results": {"notes": ["Without the coupling, neither edge is a threefold level that lies clear of the other bands, so no split-off energy is given."]}, "run_times": {"this_property": ["r²SCAN single point, 2 runs (14 atoms): 6 s (24 k-points) and 12 s (96 k-points) on 4 vCPUs (AMD EPYC).", "r²SCAN single point with band energies (14 atoms, 24 k-points, bands at 86 k-points): 7 s on 16 vCPUs (AMD EPYC).", "r²SCAN single point with band energies (14 atoms, 24 k-points, bands at 34 k-points): 10 s on 4 vCPUs (AMD EPYC).", "r²SCAN+SOC single point with band energies (14 atoms, 24 k-points, with a search for the band edges over many further k-points): 20 s on 16 vCPUs (Intel Xeon).", "Together these used 9.1 vCPU-minutes."]}}